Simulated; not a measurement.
{"formula": "Na2CaEuF8", "space_group": "I-4m2", "property": "Bader charges", "method": {"name": "r²SCAN, with Bader's analysis of the density", "program": "our DFT code", "known_error": "In our tests on over 100 crystals, our DFT code's and VASP's mean charges of an element differed by 0.01 e in the median, and by about 0.3 e at most, in perchlorates, where our DFT code's match a calculation with all the electrons."}, "notes": ["A Bader charge is not an oxidation state: in a salt it's usually smaller, and in an alloy it also counts how the atoms share the space.", "Our own script averages the atoms' charges, and gives any maximum of the density on a bond between two like atoms of a non-metal or metalloid to those atoms.", "The remaining notes are on the crystal's structure and ground state.", "r²SCAN puts Eu's filled 4f levels too high, which narrows the gap of a compound of divalent Eu or closes it, and its volume can be 5% too small. It also binds trivalent Eu too weakly, by about 0.6 eV for each Eu atom beyond its usual error, in our test against measurement.", "Beside the open 4f shell of trivalent Ce, Eu or Yb, the gap in r²SCAN usually opens at the 4f levels, and was 4 to 8 times too narrow in our tests on five oxides.", "r²SCAN can choose the wrong magnetic order, or give one to a crystal that really has none."], "caution": "The crystal's structure or ground state is in some doubt; see the notes after the results.", "structure": {"cell": {"a": 5.408, "c": 10.847}, "sites": [["Na", "2a", 0, 0, 0], ["Na", "2c", 0, 0.5, 0.25], ["Ca", "2b", 0, 0, 0.5], ["Eu", "2d", 0, 0.5, 0.75], ["F", "16j", 0.2355, 0.2576, 0.628]], "relaxed_in": "r²SCAN", "starting_structure": "a calculated one from the Alexandria database"}, "values": {"mean_charges_e": {"Na": 0.91, "Ca": 1.7, "Eu": 2.46, "F": -0.75}, "mean_basin_volumes_Å3": {"Na": 8.0, "Ca": 11.3, "Eu": 13.3, "F": 14.7}}, "ground_state": {"method": "r²SCAN", "program": "our DFT code", "energy_above_hull_meV_per_atom": 6, "magnetic_order": "ferromagnetic", "kind_of_order_is_decided_in_this_method": false}, "notes_on_the_results": {"notes": ["The remaining notes are on the crystal's structure and ground state.", "Its Eu has a moment of about 6 μB, which marks it as trivalent, or nearly so. The real trivalent ion has no moment in its ground state, since its orbital moment, which is left out here, cancels its spin. r²SCAN also puts its one empty majority-spin 4f level at or just above the Fermi level, which closes any real gap or makes it far too narrow.", "The magnetic order is undecided, since the lowest states are too close to rank with confidence.", "A distortion to a lower symmetry strains the crystal by up to 0.3% and shifts atoms by up to 0.04 Å, which is averaged out in the structure that is given."]}, "run_times": {"this_property": ["Our DFT code, r²SCAN single point with Bader charges (12 atoms, 600 k-points, spin-polarised): 95 s on 16 vCPUs (Intel Xeon)."]}}